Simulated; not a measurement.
{"formula": "Ca2NiRhN2", "space_group": "Pmmm", "property": "relaxed structure and formation energy", "method": {"name": "r²SCAN", "program": "dft", "known_error": "On compounds other than oxides and halides in our tests, it missed measured formation enthalpies by 0.06 eV per atom and volumes by 1.6% on average. Its competing phases and elements may have used any of our builds. Put on one zero, their energies agreed within 0.13 meV per atom in nine of ten, but about one magnetic run in fifty ended in another state."}, "notes": ["A learned potential took the relaxation's first steps, and DFT finished it. No distortion of lower symmetry was looked for, except any that an order of spins or orbitals brings, so the crystal may be unstable against one.", "The hull is built from a list of measured and predicted phases of these elements, in the same method. Most of those were relaxed by a learned potential and then loosely by DFT, which in a few left the potential's cell as it was.", "In our tests the cohesive energies of 22 transition metals missed by 0.4 eV per atom on average, and a compound carries its elements' errors in proportion.", "The states at the Fermi level are averaged over about 0.1 eV.", "A label such as N1 counts that element's sites, in the structure's order.", "Our list of phases has no other structure of this formula, so none was compared."], "values": {"formation_energy_eV_per_atom": -0.734, "energy_above_hull_meV_per_atom": 5, "cohesive_energy_eV_per_atom": 4.71, "band_gap_eV": 0.0, "states_at_fermi_level_per_eV_per_atom": 0.42, "unenhanced_sommerfeld_coefficient_mJ_per_K2_per_mol_of_atoms": 0.99, "density_g_per_cm3": 4.83, "volume_Å3_per_atom": 15.45, "magnetic_order": "none", "list_of_orders": [{"order": "parallel spins (0.2 μB on Ni)", "energy_meV_per_magnetic_atom": -4.6}, {"order": "no moments", "energy_meV_per_magnetic_atom": 0}], "dimensions_of_bonding": 3, "is_polar": false, "nearest_neighbours_Å": {"Ni–N": 1.75, "Rh–N": 1.87, "Ca–N": 2.51}, "neighbours": {"Ca": "4 N (2 at 2.51 and 2 at 2.56 Å), 4 Ni at 3.10 Å and 4 Rh at 3.13 Å", "Ni": "2 N at 1.75 Å (180° apart) and 8 Ca at 3.10 Å", "Rh": "2 N at 1.87 Å (180° apart) and 8 Ca at 3.13 Å", "N1": "2 Rh at 1.87 Å (180° apart) and 4 Ca at 2.51 Å [NRh₂Ca₄ octahedron]", "N2": "2 Ni at 1.75 Å (180° apart) and 4 Ca at 2.56 Å [NNi₂Ca₄ octahedron, angles 86 to 94°]"}, "shortest_distances_of_other_pairs_Å": {"Ca–Ca": 3.49, "Ni–Ni": 3.5, "Rh–Rh": 3.5, "Ni–Rh": 3.54}, "lowest_mixture_of_other_formulas": [{"formula": "CaNiN", "space_group": "P4_2/mmc", "share_of_atoms": 0.5, "formation_energy_eV_per_atom": -0.76, "structure_is_from": "the Materials Project"}, {"formula": "CaRhN", "space_group": "P4_2/mmc", "share_of_atoms": 0.5, "formation_energy_eV_per_atom": -0.718, "structure_is_from": "Alexandria"}], "energy_above_that_mixture_meV_per_atom": 5}, "structure": {"cell": {"a": 3.501, "b": 3.735, "c": 7.087}, "sites": [["Ca", "2q", 0, 0, 0.2461], ["Ni", "1f", 0.5, 0.5, 0], ["Rh", "1h", 0.5, 0.5, 0.5], ["N", "1d", 0.5, 0, 0.5], ["N", "1e", 0, 0.5, 0]], "relaxed_in": "r²SCAN", "before_relaxation": {"source": "a calculated one from the Open Quantum Materials Database", "space_group": "Pmmm", "cell": {"a": 3.529, "b": 3.769, "c": 7.059}, "sites": [["Ca", "2q", 0, 0, 0.2458], ["Ni", "1f", 0.5, 0.5, 0], ["Rh", "1h", 0.5, 0.5, 0.5], ["N", "1d", 0.5, 0, 0.5], ["N", "1e", 0, 0.5, 0]]}}, "notes_on_the_results": {"notes": ["Through its 4 N, Ca shares edges with 2 Ca, and corners with 8 Ca (Ca–N–Ca 88 to 180°). That count leaves out Ni and Rh.", "The formation energy is relative to fcc Ca, ferromagnetic fcc Ni, fcc Rh and N₂ molecules.", "This is the lowest state found from 11 collinear starts. The list's distances and energies, per Ni, are from rougher runs with fewer k-points, on the structure relaxed from parallel spins. With the two compared states relaxed and with the full k-points, the lowest of them loses its moments."]}, "run_times": {"relaxation_and_ground_state": ["The learned potential PET-OMat, first guess at the structure, which DFT may not use (6 atoms): 8 s on 4 vCPUs (AMD EPYC).", "r²SCAN single point, 20 runs: from 6 s (6 atoms, 384 k-points, light settings) to 30 s (12 atoms, 192 k-points, spin-polarised, light settings) on 4 vCPUs (AMD EPYC), summing to 5.2 min.", "r²SCAN single point, 3 runs (spin-polarised): from 16 s (12 atoms, 504 k-points) to 28 s (24 atoms, 98 k-points, light settings) on 16 vCPUs (AMD EPYC), summing to 71 s.", "r²SCAN relaxation (6 atoms, 432 k-points, 5 steps): 16 s on 4 vCPUs (AMD EPYC).", "r²SCAN relaxation, 3 runs: from 11 s (6 atoms, 900 k-points, 5 steps) to 19 s (12 atoms, 504 k-points, 4 steps) on 16 vCPUs (AMD EPYC), summing to 41 s.", "r²SCAN single point with band energies (6 atoms, 448 k-points, bands at 394 k-points): 9 s on 16 vCPUs (AMD EPYC).", "Together these used 55 vCPU-minutes."]}}